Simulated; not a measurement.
{"formula": "Hf2NbZn6", "space_group": "P6/mmm", "property": "Bader charges", "method": {"name": "r²SCAN, with Bader's analysis of the density", "program": "our DFT code", "known_error": "In our tests on over 100 crystals, our DFT code's and VASP's mean charges of an element differed by 0.01 e in the median, and by about 0.3 e at most, in perchlorates, where our DFT code's match a calculation with all the electrons."}, "notes": ["A Bader charge is not an oxidation state: in a salt it's usually smaller, and in an alloy it also counts how the atoms share the space.", "Our own script averages the atoms' charges, and gives any maximum of the density on a bond between two like atoms of a non-metal or metalloid to those atoms.", "Electrons between the atoms, as in an electride, count as an atom's unless the density has a maximum there.", "The values leave out spin–orbit coupling."], "structure": {"cell": {"a": 7.366, "c": 3.075}, "sites": [["Hf", "2c", "1/3", "2/3", 0], ["Nb", "1a", 0, 0, 0], ["Zn", "6k", 0.3309, 0, 0.5]], "relaxed_in": "r²SCAN", "starting_structure": "a calculated one from the Alexandria database"}, "values": {"mean_charges_e": {"Hf": 1.33, "Nb": 0.88, "Zn": -0.59}, "mean_basin_volumes_Å3": {"Hf": 15.3, "Nb": 16.6, "Zn": 16.2}}, "ground_state": {"method": "r²SCAN", "program": "our DFT code", "energy_above_hull_meV_per_atom": 58, "magnetic_order": "none"}, "run_times": {"this_property": ["Our DFT code, r²SCAN single point with Bader charges (9 atoms, 784 k-points): 25 s on 4 vCPUs (AMD EPYC)."]}}